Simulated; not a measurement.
{"formula": "Nb7Co6", "space_group": "R-3m", "property": "electric field gradients and quadrupole couplings", "method": {"name": "r²SCAN", "program": "dft", "known_error": "In our tests on 74 crystals, none a known magnet or with a U, 83 quadrupole couplings lay typically 10% from the measured ones, but small ones can be far off, and in four salts with nearly degenerate d orbitals Fe's Mössbauer splittings were mostly 1.6 to 3 times too large."}, "notes": ["The gradients are for atoms at rest. Vzz is the tensor's principal value of largest size. A coupling is the size of eQVzz/h, for the isotope's tabulated quadrupole moment Q (Stone, IAEA, INDC(NDS)-0833, 2021). A site's number counts its element's sites in the structure's order.", "The remaining notes are on the crystal's structure and ground state.", "r²SCAN puts the magnetic metals Cr, Fe and Co too low in energy beside many of their compounds, so one that has been made can seem unstable, most of all where that element is among its competing phases.", "r²SCAN can give a metal moments that are too large, or that the real one lacks, and can choose the wrong order."], "caution": "Some of these results are doubtful; see the notes after them.", "values": {"sites": {"Nb1": {"Vzz_1e21_V_per_m2": 2.63, "asymmetry": 0.84, "Vzz_axis": "at right angles to c", "isotope": "93Nb", "quadrupole_coupling_size_MHz": 20.3, "highest_NQR_line_MHz": 3.19}, "Nb2": {"Vzz_1e21_V_per_m2": -6.49, "asymmetry": 0.34, "Vzz_axis": "along c", "isotope": "93Nb", "quadrupole_coupling_size_MHz": 50.2, "highest_NQR_line_MHz": 8.29}, "Nb3": {"Vzz_1e21_V_per_m2": -0.83, "asymmetry": 0.08, "Vzz_axis": "towards a neighbouring Nb", "isotope": "93Nb", "quadrupole_coupling_size_MHz": 6.46, "highest_NQR_line_MHz": 1.08}, "Nb4": {"Vzz_1e21_V_per_m2": 12.5, "asymmetry": 0.09, "Vzz_axis": "along c (towards a neighbouring Nb)", "isotope": "93Nb", "quadrupole_coupling_size_MHz": 97.1, "highest_NQR_line_MHz": 16.2}, "Co": {"Vzz_1e21_V_per_m2": 1.56, "asymmetry": 0.5, "isotope": "59Co", "quadrupole_coupling_size_MHz": 15.8, "highest_NQR_line_MHz": 3.31}}}, "structure": {"cell": {"a": 4.969, "c": 26.214}, "sites": [["Nb", "3a", 0, 0, 0], ["Nb", "6c", 0, 0, 0.1654], ["Nb", "6c", 0, 0, 0.3464], ["Nb", "6c", 0, 0, 0.4505], ["Co", "18h", 0.1626, 0.8374, 0.7452]], "relaxed_in": "r²SCAN", "starting_structure": "a calculated one from the Materials Project"}, "ground_state": {"method": "r²SCAN", "program": "dft", "energy_above_hull_meV_per_atom": 41, "magnetic_order": "antiferromagnetic"}, "notes_on_the_results": {"notes": ["By Löwdin's projections, Nb1's d orbitals hold 4.54 electrons, and dxy + dx²−y² − (dxz + dyz)/2 − dz² is +0.01, with z along the axis of Vzz; Nb2's d orbitals hold 4.36 electrons, and dxy + dx²−y² − (dxz + dyz)/2 − dz² is +0.05, with z along the axis of Vzz; Nb4's d orbitals hold 4.43 electrons, and dxy + dx²−y² − (dxz + dyz)/2 − dz² is −0.16, with z along the axis of Vzz. These counts move charge from anions to cations, so they compare only between sites with like neighbours, and to about 0.03 electron. A positive imbalance makes Vzz more positive, but uneven p orbitals, which aren't counted, often outweigh it.", "At Co, a coarser mesh of k-points may change the gradient by up to a quarter, or by 0.04 × 10²¹ V/m² where it is small.", "The gradients are those of the magnetic state, whose order, uneven filling of the orbitals or slight distortion can give a site a gradient or an asymmetry that the structure's symmetry forbids. Where it makes a site's atoms differ, the largest is given. Vzz runs from −1.39 to +1.56 at Co. An NQR line leaves out the hyperfine field of that order, which would split it.", "Where the asymmetry is near 1, Vzz's sign and axis say little.", "The remaining notes are on the crystal's structure and ground state.", "In its magnetic order, a distortion strains the crystal by up to 1.7% and shifts atoms by up to 0.01 Å, which is averaged out in the structure that is given."]}, "run_times": {"this_property": ["r²SCAN single point with electric field gradients, 2 runs (13 atoms, spin-polarised): 2.1 min (500 k-points) and 4.8 min (1,014 k-points) on 16 vCPUs (AMD EPYC).", "r²SCAN single point (13 atoms, 500 k-points, spin-polarised): 1.9 min on 16 vCPUs (AMD EPYC).", "Together these used 2.3 vCPU-hours."]}}